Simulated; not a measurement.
{"formula": "Cs2Mg3Br8", "space_group": "C2/m", "property": "band gap", "method": {"name": "HSE06, without phonons or spin–orbit coupling, but for the values that name the coupling", "program": "dft"}, "notes": ["Coordinates of k are in the reciprocal axes of the conventional cell."], "structure": {"cell": {"a": 17.195, "b": 7.918, "c": 6.865, "beta": 106.37}, "sites": [["Cs", "4i", 0.2589, 0, 0.8299], ["Mg", "2a", 0, 0, 0], ["Mg", "4h", 0, 0.2607, 0.5], ["Br", "4i", 0.0905, 0, 0.3932], ["Br", "4i", 0.4013, 0, 0.5547], ["Br", "8j", 0.0867, 0.2363, 0.8859]], "relaxed_in": "r²SCAN+rVV10", "starting_structure": "a calculated one from the Alexandria database"}, "values": {"band_gap_eV": 4.99, "gap_type": "indirect", "valence_top_at": "zone-boundary point k = (1, 0, −0.5)", "conduction_bottom_at": "Γ", "least_direct_gap_eV": 5.05, "least_direct_gap_at": "Γ", "band_gap_with_spin_orbit_eV": 4.93}, "ground_state": {"method": "r²SCAN+rVV10", "program": "dft", "energy_above_hull_meV_per_atom": 70, "band_gap_eV": 4.36, "magnetic_order": "none"}, "notes_on_the_results": {"notes": ["The gap with spin–orbit coupling is HSE06's, less the 0.06 eV that the coupling takes from the gap in r²SCAN on this structure.", "In r²SCAN the coupling makes the gap direct."], "on_the_method": {"known_error": "In our tests on ten ionic halides to which it gave 4 to 6 eV, HSE06 was 1.1 to 2.6 eV narrower than the measured band gap."}}, "run_times": {"this_property": ["HSE06 single point with band energies (13 atoms, 15 k-points, bands at 6 k-points): 17 s on 16 vCPUs (Intel Xeon).", "r²SCAN single point, 2 runs (13 atoms): 12 s (24 k-points) and 23 s (84 k-points) on 4 vCPUs (Intel Xeon).", "r²SCAN single point with band energies (13 atoms, 24 k-points, bands at 65 k-points): 15 s on 16 vCPUs (Intel Xeon).", "r²SCAN single point with band energies (13 atoms, 24 k-points, bands at 21 k-points): 16 s on 4 vCPUs (Intel Xeon).", "r²SCAN+SOC single point with band energies (13 atoms, 24 k-points, with a search for the band edges over many further k-points): 21 s on 16 vCPUs (Intel Xeon).", "Together these used 18 vCPU-minutes.", "Of these, the runs added for a study of the band edges with spin–orbit coupling (methods run: r²SCAN, r²SCAN+SOC) used 13 vCPU-minutes.", "A calculation may also rest on runs that weren't added for it."]}}